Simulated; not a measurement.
{"formula": "La4Ti5Si4O22", "space_group": "C2/m", "property": "magnetic ground state among collinear orders", "method": {"name": "r²SCAN+U (U = 1.4 eV on Ti)", "program": "dft", "known_error": "On oxides and halides with a U in our tests, it told rightly whether a magnet has a net moment or is an antiferromagnet in 158 of 184, missed measured ordered moments by 0.3 μB on average, and gave an order to 10 of 11 that really have none. Its competing phases and elements may have used one too. Put on one zero, their energies agreed within 0.13 meV per atom in nine of ten, but about one magnetic run in fifty ended in another state."}, "notes": ["The moments are spins alone, and a site's is that within a sphere whose radius is about 0.4 of its atom's shortest bond.", "A label such as Ti1 counts that element's sites, in the structure's order.", "A U can give moments to a compound with one d electron that really has none, as it does the metal SrVO₃, and VO₂, whose ions really pair."], "caution": "Some of these results are doubtful; see the notes after them.", "values": {"magnetic_order": "ferrimagnetic", "kind_of_order_is_decided_in_this_method": false, "net_moment_μB_per_formula_unit": 2.0, "magnetisation_T": 0.054, "site_moments_μB": {"Ti1": 0.5, "Ti2": 0.15, "Ti3": 0.7, "Ti4": [0.62, -0.62]}, "list_of_orders": [{"order": "the ground state's order (spins opposed in all of the Ti4–Ti4 pairs at 2.88 Å, half of the Ti1–Ti4 pairs at 3.68 Å, none of the Ti1–Ti3 pairs at 5.59 Å and all of the Ti4–Ti4 pairs at 6.78 Å)", "energy_meV_per_magnetic_atom": -25}, {"order": "spins opposed in all of the Ti4–Ti4 pairs at 2.88 Å, half of the Ti1–Ti4 pairs at 3.68 Å, all of the Ti1–Ti3 pairs at 5.59 Å and all of the Ti4–Ti4 pairs at 6.78 Å", "energy_meV_per_magnetic_atom": -25}, {"order": "spins opposed in all of the Ti4–Ti4 pairs at 2.88 Å, half of the Ti1–Ti4 pairs at 3.68 Å, none of the Ti1–Ti3 pairs at 5.59 Å and none of the Ti4–Ti4 pairs at 6.78 Å", "energy_meV_per_magnetic_atom": -25}, {"order": "parallel spins", "energy_meV_per_magnetic_atom": 0}]}, "structure": {"cell": {"a": 13.616, "b": 5.727, "c": 11.164, "beta": 100.71}, "sites": [["La", "4i", 0.1432, 0, 0.2585], ["La", "4i", 0.4298, 0, 0.2544], ["Ti", "2a", 0, 0, 0], ["Ti", "2b", 0, 0.5, 0], ["Ti", "2c", 0, 0, 0.5], ["Ti", "4e", 0.25, 0.25, 0], ["Si", "4i", 0.2038, 0, 0.7294], ["Si", "4i", 0.3608, 0, 0.544], ["O", "4i", 0.0901, 0, 0.6584], ["O", "4i", 0.1498, 0, 0.0214], ["O", "4i", 0.2806, 0, 0.6356], ["O", "4i", 0.3116, 0, 0.4031], ["O", "4i", 0.3592, 0, 0.0262], ["O", "8j", 0.0218, 0.2563, 0.1311], ["O", "8j", 0.0709, 0.2683, 0.4131], ["O", "8j", 0.2245, 0.2347, 0.8117]], "relaxed_in": "r²SCAN+U (U = 1.4 eV on Ti)", "starting_structure": "a calculated one from the Materials Project"}, "ground_state": {"method": "r²SCAN+U", "program": "dft", "energy_above_hull_meV_per_atom": 0}, "notes_on_the_results": {"notes": ["By their coarse meshes of k-points, the list's energies can be several meV off.", "The magnetic order is undecided, since the lowest states are too close to rank with confidence. One of them has opposed spins and no net moment, and the values are for another. Spins are opposed in all of the Ti4–Ti4 pairs at 2.86 Å and in half of the Ti1–Ti4 pairs at 3.69 Å.", "This is the lowest state found from 18 collinear starts. The list's distances and energies, per magnetic atom, are from rougher runs with fewer k-points, on the structure relaxed from parallel spins. With the two compared states relaxed and with the full k-points, this state lies 32 meV per magnetic atom below parallel spins. The list leaves out further states, from −24 up. The atoms that count as magnetic here are 4/5 of the Ti.", "The electrons with a U may settle in several states, and this is the lowest that a search found in this cell."]}}